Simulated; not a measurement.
{"formula": "C16H10O2S", "space_group": "P-1", "property": "Bader charges", "method": {"name": "r²SCAN+rVV10, with Bader's analysis of the density", "program": "our DFT code", "known_error": "In our tests on over 100 crystals, our DFT code's and VASP's mean charges of an element differed by 0.01 e in the median, and by about 0.3 e at most, in perchlorates, where our DFT code's match a calculation with all the electrons."}, "notes": ["Sites are numbered by element in the order of the structure's list, and are given only where an element's atoms differ by 0.05 e or more.", "A Bader charge is not an oxidation state: in a salt it's usually smaller, and in an alloy it also counts how the atoms share the space.", "Our own script averages the atoms' charges, and gives any maximum of the density on a bond between two like atoms of a non-metal or metalloid to those atoms."], "caution": "The crystal's structure or ground state is in some doubt; see the notes after the results.", "values": {"mean_charges_e": {"C": 0.08, "H": 0.09, "O": -1.16, "S": 0.22}, "charges_of_unlike_sites_e": {"C1": -0.01, "C2": -0.04, "C3": -0.04, "C4": -0.04, "C5": -0.01, "C6": -0.18, "C7": -0.02, "C8": -0.02, "C9": -0.03, "C10": -0.05, "C11": 0.99, "C12": -0.03, "C13": -0.01, "C14": -0.01, "C15": -0.22, "C16": 0.97, "H1": 0.07, "H2": 0.07, "H3": 0.1, "H4": 0.09, "H5": 0.07, "H6": 0.05, "H7": 0.11, "H8": 0.09, "H9": 0.09, "H10": 0.12}, "mean_basin_volumes_Å3": {"C": 10.5, "H": 6.1, "O": 17.6, "S": 26.1}}, "structure": {"cell": {"a": 7.609, "b": 8.244, "c": 9.839, "alpha": 74.84, "beta": 91.44, "gamma": 86.02}, "sites": [["C", "2i", 0.0124, 0.3021, 0.1271], ["C", "2i", 0.0782, 0.2292, 0.9109], ["C", "2i", 0.1003, 0.7477, 0.1301], ["C", "2i", 0.1341, 0.2539, 0.0391], ["C", "2i", 0.1539, 0.3151, 0.5319], ["C", "2i", 0.1657, 0.6738, 0.9153], ["C", "2i", 0.1811, 0.16, 0.5027], ["C", "2i", 0.2229, 0.6976, 0.044], ["C", "2i", 0.2575, 0.4446, 0.4702], ["C", "2i", 0.3119, 0.1332, 0.4123], ["C", "2i", 0.3316, 0.9697, 0.3785], ["C", "2i", 0.3881, 0.4198, 0.3796], ["C", "2i", 0.4161, 0.9187, 0.7746], ["C", "2i", 0.4185, 0.2641, 0.35], ["C", "2i", 0.4423, 0.7675, 0.7429], ["C", "2i", 0.4777, 0.9437, 0.2792], ["H", "2i", 0.0544, 0.3241, 0.2263], ["H", "2i", 0.0525, 0.3353, 0.6022], ["H", "2i", 0.1015, 0.0576, 0.549], ["H", "2i", 0.1464, 0.767, 0.2295], ["H", "2i", 0.1755, 0.1952, 0.8423], ["H", "2i", 0.2735, 0.2378, 0.0696], ["H", "2i", 0.2384, 0.5671, 0.4913], ["H", "2i", 0.3134, 0.9397, 0.8436], ["H", "2i", 0.3616, 0.6782, 0.0764], ["H", "2i", 0.464, 0.525, 0.3327], ["O", "2i", 0.2359, 0.8572, 0.4246], ["O", "2i", 0.4982, 0.8075, 0.2504], ["S", "2i", 0.3162, 0.598, 0.8077]], "relaxed_in": "r²SCAN+rVV10", "starting_structure": "a measured one from the Crystallography Open Database"}, "ground_state": {"method": "r²SCAN+rVV10", "program": "our DFT code", "energy_above_hull_meV_per_atom": 233, "magnetic_order": "none"}, "notes_on_the_results": {"notes": ["The basins leave out 2% of the cell, where the density is under 0.001 electrons per bohr³.", "The remaining notes are on the crystal's structure and ground state.", "Its volume ends 7% smaller than in the measured structure from which it began. The calculation leaves out thermal and zero-point expansion.", "In our tests on crystals of molecules, so narrow a gap in r²SCAN+rVV10 was typically 25 to 40% narrower than HSE06's, which may itself be too narrow."]}, "run_times": {"this_property": ["Our DFT code, r²SCAN+rVV10 single point with Bader charges (58 atoms, 72 k-points): 46 s on 16 vCPUs (Intel Xeon)."]}}